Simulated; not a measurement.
{"formula": "Cu3VS4", "space_group": "P-43m", "property": "the electronic and static permittivities, Born charges and optical vibrations at Γ", "method": {"name": "the dielectric response, starting from the crystal as relaxed in r²SCANh", "program": "our DFT code", "run_in": "r²SCANh", "by_quantity": ["birefringence: r²SCANh, of the electrons alone, at long wavelengths; in size", "refractive index: r²SCANh, of the electrons alone, at long wavelengths"], "in_general": "Perturbation theory gives the electronic permittivity and, except in most magnets, the Born charges. Where it can't take the ground state's functional, another stands in. Harmonic vibrations give the ions' part. Against measurements, r²SCAN's electronic permittivity was typically 5% off (HSE06's 2%), at worst 31% high or 66% low, and the top frequency 3%. Across 120 crystals, r²SCAN's static permittivity was typically 4% off below 20, and 21% above. Our DFT code gives the electrons' response and force constants. A repeat uses VASP. Our own scripts take slopes where runs give only forces or Berry phases, impose symmetry and sum rules, find the modes, and apply Gonze and Lee's formulas.", "caveats": ["Our DFT code calculated the response to a field and the vibrations at Γ by perturbation theory in r²SCANh, for the relaxed crystal. The force constants come from a coarser k-mesh than usual, and are corrected by the change that r²SCAN shows between the two. The field's k-mesh was a little too coarse. So the response is corrected by two thirds of the change that r²SCAN shows from that mesh to a converged one, since HSE06's electronic permittivity changed by about that share in our tests."]}, "values": {"electronic_permittivity": 6.18, "static_permittivity": 6.5, "refractive_index": 2.486, "birefringence": 0, "lowest_optical_vibration_at_Γ_in_cm⁻¹": 91, "highest_vibration_at_Γ_without_the_longitudinal_shift_in_cm⁻¹": 461, "highest_vibration_at_Γ_with_the_longitudinal_shift_in_cm⁻¹": 471}, "structure": {"cell": {"a": 5.392}, "sites": [["Cu", "3c", 0, 0.5, 0.5], ["V", "1b", 0.5, 0.5, 0.5], ["S", "4e", 0.2654, 0.2654, 0.2654]], "relaxed_in": "r²SCANh", "starting_structure": "a measured one from the Crystallography Open Database"}, "notes_on_the_results": {"notes": ["Our DFT code calculated the response to a field and the vibrations at Γ by perturbation theory in r²SCANh, for the relaxed crystal. The force constants come from a coarser k-mesh than usual, and are corrected by the change that r²SCAN shows between the two. The field's k-mesh was a little too coarse. So the response is corrected by two thirds of the change that r²SCAN shows from that mesh to a converged one, since HSE06's electronic permittivity changed by about that share in our tests. Uncorrected, its mean is 6.03.", "Electronic permittivity ε∞, with the ions held: 6.18. Well below the gap and above the vibrations, the mean gives a refractive index of 2.486.", "Born charges in e, as means over directions: Cu +0.15 (principal values −0.17, +0.32 and +0.32), V +1.80, S −0.57 (principal values −1.81, +0.06 and +0.06).", "Static permittivity, with the ions free and the cell held: 6.54. Of the 0.36 that the ions add to the mean, 0.28 comes from the vibration at 461 cm⁻¹ (kinetic energy 51% V and 47% S) and 0.05 from that at 210 cm⁻¹ (42% Cu, 32% S and 26% V). The polar vibrations' mean frequency, weighted by what each adds and taken over inverse squares, is 359 cm⁻¹.", "Optical vibrations at Γ, without the longitudinal shift, in cm⁻¹: 91 (×3), 157* (×3), 210* (×3), 270 (×3), 296* (×3), 313 (×2), 406, 461* (×3). Those marked * are infrared-active. The lowest one's kinetic energy is 85% Cu and 15% S, and the highest one's 51% V and 47% S. With the field that a long polar wave brings, the highest frequency in any direction is 471 cm⁻¹."]}, "run_times": {"this_calculation": ["Our DFT code, r²SCANh DFPT Γ-point phonons with their ground state (8 atoms, 54 k-points): 3.2 min on 16 vCPUs (AMD EPYC).", "Our DFT code, r²SCAN DFPT Γ-point phonons with their ground state (8 atoms, 54 k-points): 54 s on 4 vCPUs (AMD EPYC).", "Our DFT code, r²SCAN DFPT Γ-point phonons with their ground state (8 atoms, 5×5×5 k-mesh): 29 s on 16 vCPUs (AMD EPYC).", "Our DFT code, r²SCANh single point (8 atoms, 32 k-points): 13 s on 16 vCPUs (Intel Xeon).", "Our DFT code, r²SCANh DFPT permittivity and Born charges with their ground state (8 atoms, 32 k-points): 44 s on 16 vCPUs (AMD EPYC).", "Our DFT code, r²SCAN DFPT permittivity and Born charges with their ground state, 2 runs (8 atoms): 17 s (32 k-points) and 53 s (5×5×5 k-mesh, 6×6×6 k-mesh for the field's response in a reduced basis, 10×10×10 k-mesh for the sum of the electric susceptibility) on 4 vCPUs (AMD EPYC).", "Together these used 83 vCPU-minutes."]}}